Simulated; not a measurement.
{"subject": "A step of wet etching: the Si–N bond of Si(OH)₃–NH₂, attacked in water by H₃O⁺ (hydrolysis), with 1 further water molecule", "context": "The cluster is a free molecule that stands for one site of silicon nitride, with no lattice to hold it. The etchant is met in acid baths. Clusters and etchants are crossed systematically, so this needn't be a workable etch, and one step's rate isn't a film's etch rate.", "cluster_smiles": "O[Si:1](O)(O)[NH2:2]", "etchant_smiles": "[OH3+:3]", "numbered_atoms": "1 is the centre, 2 leaves it, and 3 or an atom like it attacks. Protons on N, O, S and halogens are free to move, so the names are of the starting forms.", "total_charge": 1, "method": {"search": "A learned potential (OrbMol-v2), with a correction for the solvent that we fitted to DFT, searched at random for the complexes, intermediates and saddles, with protons passing directly or by way of the other molecules. It kept only paths on which the named etchant breaks the named bond, though a water may bind the centre too, and which leave the cluster's other bonds whole. So an attack by another of the molecules, on another bond or on a capping group may be faster. Most of that search ran on a quicker network that we taught to copy the potential, which then refined the lowest. All structures are closed shells, so no path by way of radicals, or of the solid's own electrons and holes, was searched.", "structures_and_vibrations": "B3LYP-D4 in PySCF, in a C-PCM continuum of water with SMD's radii (but at least 2 Å for metals), then converged the lowest candidates, followed each saddle downhill to both its ends by relaxations in short steps, and gave the vibrations, by differences of its forces. Its basis is def2-SVP on H to F, and def2-TZVP on heavier atoms without the main groups' f functions, with diffuse functions on N, chalcogens and halogens. Every structure, vibration and energy here is from DFT or beyond. ", "energies": "Final energies are single points by PySCF, in the def2-TZVPD basis with density fitting, in SMD's continuum of water at 25 °C, with SMD18's radii for Br and I and at least 2 Å for each metal. Elements past Kr have def2's scalar-relativistic core potentials, and there is no other relativity, no spin–orbit coupling and no counterpoise correction. The second continuum is C-PCM, with 1.2 times the van der Waals radii (1.32 Å for H, and at least 2.4 Å for metals) and no surface tensions. The values in a vacuum are on the same structures. There most ions with two or more negative charges don't bind their last electrons, which only the basis holds in. CCSD(T) is a composite estimate of its basis limit in a vacuum, with ωB97M-V's solvation energy added: Hartree–Fock in quadruple zeta, MP2's correlation extrapolated from triple and quadruple zeta (both by PySCF), and Psi4's DLPNO-CCSD(T) less its local MP2 in triple zeta, with its normal cut-offs, but for a tight one on pairs and looser ones on triples. The bases are jun-cc-pV(n+d)Z for H, B to F and Al to Cl, cc-pwCVnZ for the d block, and aug-cc-pwCVnZ less its highest diffuse shell for the heavier p block, with core potentials from Cu on. The d block's outer cores and the heavier p block's d shells are correlated, and other cores are frozen. On 14 small reactions of ours, the local approximation was 0.014 eV (0.6% of their mean size) from canonical CCSD(T) on average, and at most 0.04 eV (3%), and bound every complex a little too weakly.", "charges_and_bond_orders": "Charges, Wiberg's bond orders (both in intrinsic atomic orbitals) and frontier levels are ωB97M-V's in SMD. Atoms are numbered by their lines in that point's own structure, and angles are in degrees.", "free_energies": "A free energy adds to each method's energy the zero-point and thermal terms of a rigid rotor and harmonic oscillator, with Grimme's free-rotor entropy for soft modes, at 1 mol/L. Each state is the lowest arrangement that was found for it, with no symmetry number or entropy of conformers, so values are for one bond. Changes of conformer and of hydrogen bonds, the moves of protons away from an intermediate's centre or within the reactants' and products' complexes, and a metal's uptake of water are all taken to be fast.", "barriers_and_rates": "The barrier is the largest rise in free energy along the path, from the separate reactants, their complex, or any intermediate that is reached before that rise's top. B3LYP-D4, with estimated thermal terms, judges which minima off the path are so reached. But where such a minimum seemed deep enough to raise the barrier, and its way in lay within about 30 kJ/mol of that top, ωB97M-V at 25 °C settles it for all methods. Every method's barrier is along the path that is lowest by ωB97M-V, which needn't be its own lowest. Rates are Eyring's, with no tunnelling or recrossing. The continuum is that of pure water at 25 °C at every temperature, which is a rough stand-in for a hot or concentrated bath, and its own entropy is counted in the energy. Bringing molecules together costs a gas's entropy here, so a barrier from the separate reactants probably grows too fast with temperature, by roughly 15 kJ/mol in 100 K, and these rates give no reliable activation energy."}, "known_errors": "These calculations missed their check against measurements, in every method. On 31 measured rates of molecules in water, ωB97M-V's barriers are 13 kJ/mol (17%) off on average, which is over a hundredfold in rate. It orders 49 of 53 clearly different pairs of molecules' rates rightly, but its differences are about as far off as the measured ones are large. Against 19 etch rates of Si, Ge and their compounds, each taken as one site's barrier, it's 27 kJ/mol (30%) off, and orders only 16 of 21 clear pairs rightly, so it doesn't predict selectivities. Its 22 activation energies are 30 kJ/mol (51%) too low on average. No molecule tested an oxidation, fluoride's attack on Si, or any bond of Si or Ge but Si–O, and nothing tested HfO₂, ZrO₂, a low-k film or any III–V compound but AlN. For Si–N bonds, ωB97M-V's barriers are 38 kJ/mol (40%) too low on average against six etch rates of silicon nitride, and they wrongly make it faster than silica in dilute HF. The continuum alone hydrates a small ion too weakly, so with few waters the separate reactants lie too high, by tens of kJ/mol where there are none, and the levels above them are too low. The barrier can still be much higher, with so little water to carry a proton or hydrate the group that leaves. Water's own path also runs in such a bath, so a barrier above water's doesn't mean that this etchant slows the step. In our own tests, three new searches in place of the one, with an earlier and less thorough way of following them up, moved 102 barriers by 4 kJ/mol (6%) on average, 13 of them by over 10, and by at most 26. Converging and vibrating the structures again in a triple-zeta basis on every atom moved 21 smaller cases' barriers by 1.2 kJ/mol (1.4%) on average, and by at most 4. The forces leave out the grid's response. Adding it, on a finer grid, moved 34 structures' free energies by 0.3 kJ/mol on average (0.4% of a typical barrier), and by at most 3.", "separate_reactants": {"about": "The zero of every level is the cluster alone at 1 mol/L, and the etchant together with its waters at 1 mol/L, each in the continuum.", "cluster": {"centre": "Si2", "centre's_charge": 1.91, "centre's_neighbours": [{"atoms": "Si2–N1", "group": "NH₂, which leaves", "length_ang": 1.694, "bond_order": 0.83, "charge": -1.07, "hydrogen_bonds_accepted": 0}, {"atoms": "Si2–O3", "group": "OH", "length_ang": 1.649, "bond_order": 0.73, "charge": -0.92, "hydrogen_bonds_accepted": 0, "angle_from_the_leaving_atom": 118}, {"atoms": "Si2–O4", "group": "OH", "length_ang": 1.646, "bond_order": 0.74, "charge": -0.92, "hydrogen_bonds_accepted": 0, "angle_from_the_leaving_atom": 104}, {"atoms": "Si2–O5", "group": "OH", "length_ang": 1.644, "bond_order": 0.73, "charge": -0.92, "hydrogen_bonds_accepted": 0, "angle_from_the_leaving_atom": 111}], "highest_filled_eV": -10.012, "lowest_empty_eV": 0.642}, "etchant_with_its_waters": {"molecules": "H₃O⁺ + H₂O", "highest_filled_eV": -13.067}}, "mechanism": "associative: the centre takes a new group, and the bond breaks afterwards", "lowest_path_found": [{"point": "the reactants' complex", "molecules": "SiH₆NO₃⁺ + 2 H₂O", "free_energy_at_25_C_kJ_per_mol": {"ωB97M-V": -27.5, "PBE0-D3(BJ)": -31.9, "r²SCAN-D4": -30.2, "LC-ωPBE-D3(BJ)": -27.2, "CCSD(T)": -32.0, "ωB97M-V in C-PCM": -43.2}, "energy_without_thermal_terms_by_ωB97M-V_kJ_per_mol": -89.3, "centre": "Si2", "centre's_charge": 1.97, "centre's_neighbours": [{"atoms": "Si2–N5", "group": "NH₃, which leaves", "length_ang": 1.846, "bond_order": 0.51, "charge": -0.81, "hydrogen_bonds_accepted": 0}, {"atoms": "Si2–O1", "group": "OH", "length_ang": 1.605, "bond_order": 0.82, "charge": -0.92, "hydrogen_bonds_accepted": 0, "angle_from_the_leaving_atom": 105}, {"atoms": "Si2–O3", "group": "OH", "length_ang": 1.616, "bond_order": 0.79, "charge": -0.9, "hydrogen_bonds_accepted": 0, "angle_from_the_leaving_atom": 105}, {"atoms": "Si2–O4", "group": "OH", "length_ang": 1.603, "bond_order": 0.83, "charge": -0.94, "hydrogen_bonds_accepted": 0, "angle_from_the_leaving_atom": 105}], "imaginary_modes_counted_as_real_per_cm": ["21i"]}, {"point": "saddle 1", "what": "Between the two ends of its descents, Si2–O7 forms.", "unstable_mode_per_cm": "91i", "that_mode_mostly_changes": ["Si2–O7"], "free_energy_at_25_C_kJ_per_mol": {"ωB97M-V": -22.6, "PBE0-D3(BJ)": -18.1, "r²SCAN-D4": -20.1, "LC-ωPBE-D3(BJ)": -19.7, "CCSD(T)": -24.8, "ωB97M-V in C-PCM": -34.5}, "energy_without_thermal_terms_by_ωB97M-V_kJ_per_mol": -84.5, "centre": "Si2", "centre's_charge": 1.9, "centre's_neighbours": [{"atoms": "Si2–N5", "group": "NH₃, which leaves", "length_ang": 1.863, "bond_order": 0.51, "charge": -0.78, "hydrogen_bonds_accepted": 0}, {"atoms": "Si2–O1", "group": "OH", "length_ang": 1.616, "bond_order": 0.81, "charge": -0.93, "hydrogen_bonds_accepted": 0, "angle_from_the_leaving_atom": 95}, {"atoms": "Si2–O3", "group": "OH", "length_ang": 1.634, "bond_order": 0.76, "charge": -0.91, "hydrogen_bonds_accepted": 0, "angle_from_the_leaving_atom": 95}, {"atoms": "Si2–O4", "group": "OH", "length_ang": 1.634, "bond_order": 0.76, "charge": -0.91, "hydrogen_bonds_accepted": 0, "angle_from_the_leaving_atom": 94}, {"atoms": "Si2–O7", "group": "OH₂", "length_ang": 2.319, "bond_order": 0.21, "charge": -0.72, "hydrogen_bonds_accepted": 0, "angle_from_the_leaving_atom": 177}]}, {"point": "intermediate 1", "what": "an adduct", "molecules": "SiH₈NO₄⁺ + H₂O", "free_energy_at_25_C_kJ_per_mol": {"ωB97M-V": -29.8, "PBE0-D3(BJ)": -27.5, "r²SCAN-D4": -29.1, "LC-ωPBE-D3(BJ)": -29.8, "CCSD(T)": -33.1, "ωB97M-V in C-PCM": -40.7}, "energy_without_thermal_terms_by_ωB97M-V_kJ_per_mol": -99.7, "centre": "Si2", "centre's_charge": 1.89, "centre's_neighbours": [{"atoms": "Si2–N5", "group": "NH₃, which leaves", "length_ang": 1.907, "bond_order": 0.47, "charge": -0.77, "hydrogen_bonds_accepted": 0}, {"atoms": "Si2–O1", "group": "OH", "length_ang": 1.649, "bond_order": 0.73, "charge": -0.92, "hydrogen_bonds_accepted": 0, "angle_from_the_leaving_atom": 90}, {"atoms": "Si2–O3", "group": "OH", "length_ang": 1.652, "bond_order": 0.73, "charge": -0.92, "hydrogen_bonds_accepted": 0, "angle_from_the_leaving_atom": 89}, {"atoms": "Si2–O4", "group": "OH", "length_ang": 1.649, "bond_order": 0.73, "charge": -0.92, "hydrogen_bonds_accepted": 0, "angle_from_the_leaving_atom": 90}, {"atoms": "Si2–O6", "group": "OH₂", "length_ang": 1.941, "bond_order": 0.39, "charge": -0.7, "hydrogen_bonds_accepted": 0, "angle_from_the_leaving_atom": 179}]}, {"point": "saddle 2", "what": "Between the two ends of its descents, Si2–N5 breaks and H16 moves from O7 to O6.", "unstable_mode_per_cm": "114i", "that_mode_mostly_changes": ["Si2–N5"], "free_energy_at_25_C_kJ_per_mol": {"ωB97M-V": 6.3, "PBE0-D3(BJ)": 9.3, "r²SCAN-D4": 5.8, "LC-ωPBE-D3(BJ)": 11.2, "CCSD(T)": 6.5, "ωB97M-V in C-PCM": 1.5}, "energy_without_thermal_terms_by_ωB97M-V_kJ_per_mol": -45.0, "centre": "Si2", "centre's_charge": 1.96, "centre's_neighbours": [{"atoms": "Si2–N5", "group": "NH₃, which leaves", "length_ang": 3.054, "bond_order": 0.06, "charge": -0.87, "hydrogen_bonds_accepted": 1}, {"atoms": "Si2–O1", "group": "OH", "length_ang": 1.633, "bond_order": 0.76, "charge": -0.91, "hydrogen_bonds_accepted": 0, "angle_from_the_leaving_atom": 78}, {"atoms": "Si2–O3", "group": "OH", "length_ang": 1.63, "bond_order": 0.76, "charge": -0.91, "hydrogen_bonds_accepted": 0, "angle_from_the_leaving_atom": 80}, {"atoms": "Si2–O4", "group": "OH", "length_ang": 1.633, "bond_order": 0.76, "charge": -0.92, "hydrogen_bonds_accepted": 0, "angle_from_the_leaving_atom": 72}, {"atoms": "Si2–O7", "group": "OH", "length_ang": 1.664, "bond_order": 0.66, "charge": -0.83, "hydrogen_bonds_accepted": 1, "angle_from_the_leaving_atom": 177}], "other_changing_bonds": [{"atoms": "O6–H16", "length_ang": 1.069, "bond_order": 0.57}, {"atoms": "O7–H16", "length_ang": 1.406, "bond_order": 0.24}]}, {"point": "the products' complex", "molecules": "SiH₄O₄ + NH₄⁺ + H₂O", "free_energy_at_25_C_kJ_per_mol": {"ωB97M-V": -90.8, "PBE0-D3(BJ)": -91.6, "r²SCAN-D4": -91.5, "LC-ωPBE-D3(BJ)": -88.9, "CCSD(T)": -95.8, "ωB97M-V in C-PCM": -109.9}, "energy_without_thermal_terms_by_ωB97M-V_kJ_per_mol": -153.5, "centre": "Si2", "centre's_charge": 1.97, "centre's_neighbours": [{"atoms": "Si2–N5", "group": "NH₄, which leaves", "length_ang": 3.916, "bond_order": 0, "charge": -0.61, "hydrogen_bonds_accepted": 0}, {"atoms": "Si2–O1", "group": "OH", "length_ang": 1.621, "bond_order": 0.78, "charge": -0.94, "hydrogen_bonds_accepted": 0}, {"atoms": "Si2–O3", "group": "OH", "length_ang": 1.635, "bond_order": 0.75, "charge": -0.92, "hydrogen_bonds_accepted": 0}, {"atoms": "Si2–O4", "group": "OH", "length_ang": 1.634, "bond_order": 0.75, "charge": -0.92, "hydrogen_bonds_accepted": 0}, {"atoms": "Si2–O7", "group": "OH", "length_ang": 1.646, "bond_order": 0.71, "charge": -0.9, "hydrogen_bonds_accepted": 1}]}], "barrier": {"at_25_C_kJ_per_mol": {"ωB97M-V": 36.1, "PBE0-D3(BJ)": 41.2, "r²SCAN-D4": 36.0, "LC-ωPBE-D3(BJ)": 41.0, "CCSD(T)": 39.6, "ωB97M-V in C-PCM": 44.7}, "range_over_the_methods_kJ_per_mol": 8.7, "that_range_as_percent_of_ωB97M-V's_barrier": 24, "by_ωB97M-V_it_runs": "from intermediate 1 to saddle 2", "its_parts_by_ωB97M-V_kJ_per_mol": {"energy_in_a_vacuum": 71.2, "the_continuum": -16.5, "zero_point_energy": -14.3, "thermal_enthalpy": 2.5, "minus_T_times_entropy": -6.8}, "the_same_rise_by_the_structures'_B3LYP-D4_kJ_per_mol": 29.0}, "rates": [{"celsius": 25, "barrier_by_ωB97M-V_kJ_per_mol": 36.1, "log10_of_the_rate_per_second_with_1_mol_per_L_of_etchant": {"ωB97M-V": 6.5, "PBE0-D3(BJ)": 5.6, "r²SCAN-D4": 6.5, "LC-ωPBE-D3(BJ)": 5.6, "CCSD(T)": 5.9, "ωB97M-V in C-PCM": 5.0}, "log10_of_the_dilute_rate_constant_from_the_separate_reactants_by_ωB97M-V_L_per_mol_s": "so high that the reactants' meeting would limit it"}, {"celsius": 80, "barrier_by_ωB97M-V_kJ_per_mol": 35.1, "log10_of_the_rate_per_second_with_1_mol_per_L_of_etchant": {"ωB97M-V": 7.7, "PBE0-D3(BJ)": 6.8, "r²SCAN-D4": 7.6, "LC-ωPBE-D3(BJ)": 7.0, "CCSD(T)": 7.2, "ωB97M-V in C-PCM": 6.3}}, {"celsius": 160, "barrier_by_ωB97M-V_kJ_per_mol": 33.8, "log10_of_the_rate_per_second_with_1_mol_per_L_of_etchant": {"ωB97M-V": 8.9, "PBE0-D3(BJ)": 8.0, "r²SCAN-D4": 8.7, "LC-ωPBE-D3(BJ)": 8.3, "CCSD(T)": 8.4, "ωB97M-V in C-PCM": 7.6}}], "net_reaction": {"about": "That bond's reaction with the neutral reagent, between separate molecules in the continuum with no explicit water, each at 1 mol/L but for water, which is pure. Against eight measured equilibria, ωB97M-V's net reactions are 28 kJ/mol (109%) too favourable for the four in which HF replaces a borate's OH, and 6 (47%) off on average for the rest.", "smiles": "N[Si](O)(O)O + O >> N + O[Si](O)(O)O", "free_energy_at_25_C_kJ_per_mol": {"ωB97M-V": -44.4, "PBE0-D3(BJ)": -42.2, "r²SCAN-D4": -47.3, "LC-ωPBE-D3(BJ)": -41.1, "CCSD(T)": -44.9, "ωB97M-V in C-PCM": -50.0}, "energy_without_thermal_terms_by_ωB97M-V_kJ_per_mol": -36.4}, "starts_in_the_search": 10119, "series": ["Si–NH₂, with NH₂ or OH on the centre, in which what changes is the number of OH groups on the centre", "Si(OH)₃ bound to N, in which what changes is the group that leaves", "M(OH)₃–NH₂, in which what changes is the element M", "Si(OH)₃–NH₂ with each etchant"], "structures_ang": {"the separate cluster": ["N -0.417 1.092 0.897", "Si 0.075 -0.104 -0.197", "O 1.586 -0.743 -0.027", "O -1.065 -1.280 -0.042", "O 0.206 0.508 -1.717", "H -0.840 0.843 1.788", "H 0.068 1.985 0.951", "H 1.810 -1.150 0.822", "H -0.874 -2.156 -0.409", "H -0.549 1.004 -2.066"], "the reactants' complex": ["O 1.315 -0.737 0.104", "Si 0.056 -0.716 1.100", "O 0.246 -1.911 2.172", "O -1.411 -0.631 0.460", "N 0.241 0.831 2.090", "O 1.082 0.399 -2.304", "O -1.678 0.464 -1.901", "H 1.275 -0.312 -0.797", "H -0.455 -2.151 2.797", "H -1.568 -0.219 -0.449", "H 1.139 0.871 2.593", "H 0.199 1.678 1.505", "H 1.427 -0.140 -3.035", "H 1.521 1.261 -2.395", "H -0.497 0.937 2.802", "H -0.742 0.473 -2.207", "H -2.151 -0.099 -2.535"], "saddle 1": ["O 0.209 -0.284 1.116", "Si 0.369 -0.594 -0.462", "O -0.906 -1.175 -1.303", "O 1.628 0.041 -1.287", "N 1.171 -2.260 -0.234", "O -1.051 1.745 2.320", "O -0.626 1.461 -0.869", "H -0.938 2.613 1.900", "H -1.526 -0.558 -1.719", "H 1.549 0.909 -1.709", "H 0.570 -2.910 0.288", "H 2.054 -2.200 0.287", "H -2.013 1.613 2.348", "H 1.389 -2.717 -1.128", "H -0.268 0.508 1.482", "H -1.498 1.576 -0.454", "H -0.113 2.232 -0.573"], "intermediate 1": ["O -0.061 -0.941 1.238", "Si 0.309 -0.613 -0.335", "O -0.889 -0.154 -1.376", "O 1.853 -0.766 -0.892", "N -0.028 -2.435 -0.783", "O 0.675 1.227 0.160", "O -1.087 2.376 1.647", "H 0.059 -0.256 1.912", "H -1.082 0.791 -1.461", "H 2.475 -0.038 -0.751", "H 0.102 -2.619 -1.784", "H 0.595 -3.078 -0.282", "H -0.988 -2.718 -0.555", "H -0.019 1.729 0.717", "H 0.985 1.834 -0.534", "H -1.977 2.345 1.259", "H -0.920 3.317 1.821"], "saddle 2": ["O -1.113 -1.316 -0.702", "Si 0.061 -0.221 -0.409", "O -0.229 0.790 0.838", "O 1.570 -0.840 -0.464", "N 0.380 -2.151 1.936", "O -0.510 3.278 -1.622", "O -0.037 0.850 -1.678", "H -1.121 -2.120 -0.160", "H -0.174 0.435 1.737", "H 1.715 -1.501 0.236", "H 0.542 -3.147 1.767", "H 1.048 -1.877 2.661", "H -1.416 3.431 -1.288", "H 0.104 3.721 -1.003", "H -0.545 -2.088 2.370", "H -0.309 2.229 -1.627", "H 0.034 0.528 -2.592"], "the products' complex": ["O -0.776 -1.363 -0.174", "Si -1.074 -0.605 1.228", "O -0.102 -1.028 2.472", "O -2.606 -0.943 1.684", "N 0.851 1.792 -1.199", "O 1.530 -0.954 -1.567", "O -0.809 1.000 0.973", "H 0.079 -1.240 -0.657", "H -0.178 -1.916 2.853", "H -3.321 -0.863 1.035", "H 0.208 1.662 -0.389", "H 1.623 2.416 -0.938", "H 1.534 -1.356 -2.451", "H 1.222 0.854 -1.461", "H 2.343 -1.270 -1.140", "H 0.340 2.199 -1.990", "H -0.864 1.615 1.721"]}, "run_times": ["search by a learned potential (OrbMol-v2) plus a model of solvation (17 atoms): 1,338 s on 16 vCPUs (AMD EPYC).", "convergence of saddles, with the descents to their ends, by B3LYP-D4 in C-PCM water, in PySCF, 4 runs (17 atoms): 340 to 630 s each on 4 vCPUs (AMD EPYC).", "relaxation of the lowest candidates by B3LYP-D4 in C-PCM water, in PySCF, 8 runs (3 to 17 atoms): 15 to 302 s each on 4 vCPUs (AMD EPYC, Intel Xeon).", "vibrations by B3LYP-D4 in C-PCM water, in PySCF, 5 runs (17 atoms): 137 to 209 s each on 16 vCPUs (AMD EPYC).", "def2-TZVPD single points in PySCF, in four functionals in SMD water, and in ωB97M-V also in C-PCM and a vacuum, 11 runs (3 to 17 atoms): 14 to 443 s each on 4 vCPUs (AMD EPYC, Intel Xeon).", "search by a learned potential (OrbMol-v2) plus a model of solvation, 5 runs (3 to 10 atoms): 10 to 237 s each on 4 vCPUs (AMD EPYC).", "vibrations by B3LYP-D4 in C-PCM water, in PySCF, 5 runs (3 to 10 atoms): 7 to 106 s each on 4 vCPUs (AMD EPYC)."]}